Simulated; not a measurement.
{"formula": "CaFeNiAs2", "space_group": "I-4m2", "property": "magnetic moments under pressure", "method": {"name": "r²SCAN, from cells of slightly less and more volume with the shape and atoms relaxed, at 0 K", "program": "dft", "known_error": "In our tests of r²SCAN on three strongly magnetic metals, the net moment's fall with pressure was within 12% of the measured one in two of them, but three times too small in YFe₂, and in 29 crystals whose d ln m/d ln V was 1 or more, another meta-GGA found no magnetic order in half, and typically differed by a factor of two in the rest."}, "notes": ["The remaining notes are on the crystal's structure and ground state.", "r²SCAN puts the magnetic metals Cr, Fe and Co too low in energy beside many of their compounds, so one that has been made can seem unstable, most of all where that element is among its competing phases.", "r²SCAN can give a metal moments that are too large, or that the real one lacks, and can choose the wrong order."], "structure": {"cell": {"a": 3.988, "c": 10.929}, "sites": [["Ca", "2a", 0, 0, 0], ["Fe", "2c", 0, 0.5, 0.25], ["Ni", "2d", 0, 0.5, 0.75], ["As", "4e", 0, 0, 0.3647]], "relaxed_in": "r²SCAN", "starting_structure": "a calculated one from the Open Quantum Materials Database"}, "values": {"log_moment_slope_with_log_volume": 0.71, "hydrostatic_bulk_modulus_GPa": 57.2}, "ground_state": {"method": "r²SCAN", "program": "dft", "energy_above_hull_meV_per_atom": 12, "magnetic_order": "antiferromagnetic"}, "notes_on_the_results": {"notes": ["With 2% less and more volume (steps of 0.02 in ln V), and the shape and atoms relaxed, in the same magnetic order, the pressure changes by +1.16 and −1.12 GPa, which is a bulk modulus of 57.2 GPa. Each 1% of volume changes a by 0.04% and c by 0.91%.", "The integral of the spin density's size, which is 0.63 μB per atom, changes by −1.47% when squeezed and by +1.35% when stretched, so d ln m/d ln V is 0.71."]}, "run_times": {"this_property": ["r²SCAN relaxation in a fixed cell, 6 runs (10 atoms, 560 k-points, spin-polarised): from 23 s (1 step) to 38 s (3 steps) on 16 vCPUs (AMD EPYC), summing to 3.1 min."]}}